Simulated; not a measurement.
{"formula": "ZrNiRhIn", "space_group": "F-43m", "property": "orbital make-up of the electronic states", "method": {"name": "r²SCAN, with Löwdin's projections of the states", "program": "our DFT code", "known_error": "In our tests on 61 crystals, our DFT code and VASP agreed within 0.05 eV on a centre and 1 point on a share nine times in ten, but another choice of orbitals often changes a share by 10 to 60% of itself, and typically moves a centre by 0.1 eV, or by 0.3 for an early metal's d and 0.7 for a metal's p."}, "notes": ["Our DFT code projects the states on free atoms' orbitals, made orthogonal by Löwdin's method, and our own script averages over energy, so counts and shares are approximate.", "A shell's centre is the mean energy of the middle 80% of its filled states, over all its element's atoms, and its marks are the means around their 10% and 90% points. Its count includes its share of the bonds, so a formally empty shell has one too.", "Energies are from the Fermi level, and states are counted down to −12 eV, or −17 for Zr 4d, In 5s and In 5p. A shell may have gaps between its marks, so its centre is a mean and needn't be a level. Weight in a distant band can pull a mark far out, and the centre too.", "Densities of states are of both spins, and are converged to about 5%, except beside narrow peaks and in dips. Those at the Fermi level are averaged over about 0.1 eV, so beside a steep edge they take in its tail.", "The rest of the states lies in shells that aren't named, such as most elements' outer s, or in no orbital, as between the atoms. Most metals' empty p shells aren't projected on, so their neighbours' counts and shares take in part of that weight.", "These states are calculated without spin–orbit coupling, which would split In 5p.", "The remaining notes are on the crystal's structure and ground state.", "r²SCAN can give a metal moments that are too large, or that the real one lacks, and can choose the wrong order."], "values": {"filled_shells": {"Zr 4d": {"electrons_per_atom": 3.0, "centre_eV": -2.76, "lower_mark_eV": -5.5, "upper_mark_eV": -0.6}, "Ni 3d": {"electrons_per_atom": 8.8, "centre_eV": -2.12, "lower_mark_eV": -3.3, "upper_mark_eV": -1.0}, "Rh 4d": {"electrons_per_atom": 8.4, "centre_eV": -2.78, "lower_mark_eV": -4.3, "upper_mark_eV": -1.3}, "In 5s": {"electrons_per_atom": 1.1, "centre_eV": -6.75, "lower_mark_eV": -8.1, "upper_mark_eV": -2.6}, "In 5p": {"electrons_per_atom": 2.5, "centre_eV": -3.25, "lower_mark_eV": -5.3, "upper_mark_eV": -0.7}}, "states_at_the_fermi_level_per_eV_per_atom": 0.38, "mean_states_per_eV_per_atom_in_ranges_from_the_fermi_level": {"−1.5 to 0 eV": 0.64, "−0.3 to 0 eV": 0.58, "0 to 0.3 eV": 0.48, "0 to 1.5 eV": 0.46}, "shares_at_the_fermi_level_percent": {"Rh 4d": 28, "Ni 3d": 27, "Zr 4d": 24, "In 5p": 12, "In 5s": 1, "the rest": 8}, "states_at_the_fermi_level_per_eV_per_atom_of_its_element": {"Zr 4d": 0.36, "Ni 3d": 0.41, "Rh 4d": 0.43, "In 5s": 0.014, "In 5p": 0.19}}, "structure": {"cell": {"a": 6.391}, "sites": [["Zr", "4a", 0, 0, 0], ["Ni", "4c", 0.25, 0.25, 0.25], ["Rh", "4d", 0.75, 0.75, 0.75], ["In", "4b", 0.5, 0.5, 0.5]], "relaxed_in": "r²SCAN", "starting_structure": "a calculated one from the Open Quantum Materials Database"}, "ground_state": {"method": "r²SCAN", "program": "our DFT code", "energy_above_hull_meV_per_atom": 46, "magnetic_order": "antiferromagnetic"}, "notes_on_the_results": {"notes": ["Within 1.5 eV of the Fermi level the density of states, per eV and atom and averaged over about 0.1 eV, is highest (1.44) at the lower end of that range. Within 1.5 eV of the Fermi level it is lowest (0.13) at −0.80 eV."]}, "run_times": {"this_property": ["Our DFT code, r²SCAN single point with density of states (8 atoms, 9×9×9 k-mesh, 17×17×17 k-mesh for the density of states, spin-polarised): 63 s on 16 vCPUs (AMD EPYC)."]}}